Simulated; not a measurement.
{"formula": "RbErO2", "space_group": "R-3m", "property": "band gap under pressure", "method": {"name": "r²SCAN, from cells of slightly less and more volume with the shape and atoms relaxed, at 0 K", "program": "our DFT code", "known_error": "In our tests of r²SCAN on nine mostly stiff crystals without moments, the gap's dE/d ln V was on average 1.0 eV from the measured one and its dE/dP 7 meV per GPa, though a soft crystal's error per GPa can be many times that; none of those tests used our PAW files with 4f in the core."}, "notes": ["With 4f held in the core, the band edges are those of the other electrons, and the real crystal may have a 4f level between them.", "The remaining notes are on the crystal's structure and ground state.", "Er is calculated as trivalent, with its 4f electrons held in the core, so their moment and levels are left out. Its PAW file is pslibrary's, regenerated with an added f projector that was set by agreement with VASP.", "The gap in r²SCAN is usually too narrow, but the 4f levels that are left out, above all Pr's and Tb's, can really lie inside a wide gap, and make the real one narrower still."], "caution": "Some of these results are doubtful; see the notes after them.", "structure": {"cell": {"a": 3.435, "c": 19.481}, "sites": [["Rb", "3a", 0, 0, 0], ["Er", "3b", 0, 0, 0.5], ["O", "6c", 0, 0, 0.2247]], "relaxed_in": "r²SCAN", "starting_structure": "a measured one from the Crystallography Open Database"}, "values": {"gap_slope_with_pressure_meV_per_GPa": 10.1, "gap_slope_with_log_volume_eV": -0.93, "least_direct_gap_slope_with_log_volume_eV": -0.37, "hydrostatic_bulk_modulus_GPa": 92.2}, "ground_state": {"method": "r²SCAN", "program": "our DFT code", "energy_above_hull_meV_per_atom": 0, "band_gap_eV": 4.14, "magnetic_order_without_4f_moments": "none"}, "notes_on_the_results": {"notes": ["With 2% less and more volume (steps of 0.02 in ln V), and the shape and atoms relaxed, the pressure changes by +1.93 and −1.76 GPa, which is a bulk modulus of 92.2 GPa. Each 1% of volume changes a by 0.29% and c by 0.42%.", "The r²SCAN gap changes by +17 meV when squeezed and by −20 meV when stretched, so dE/d ln V is −0.93 eV and dE/dP is 10.1 meV per GPa.", "The least direct gap changes by +4 meV when squeezed and by −11 meV when stretched, so its dE/d ln V is −0.37 eV and its dE/dP is 4.0 meV per GPa. The two sides differ, so that slope is rough.", "A slope of under 1 eV in the volume is within the method's error, so even its sign is unsure."]}, "run_times": {"this_property": ["Our DFT code, r²SCAN relaxation in a fixed cell, 5 runs (4 atoms, 578 k-points): from 8 s (1 step) to 15 s (3 steps) on 4 vCPUs (AMD EPYC), summing to 56 s.", "Our DFT code, r²SCAN single point with band energies, 3 runs (4 atoms, 196 k-points, bands at 57 k-points): 7 to 8 s each on 4 vCPUs (AMD EPYC), summing to 22 s.", "Together these used 5.2 vCPU-minutes."]}}